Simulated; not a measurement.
{"formula": "Cs2Ge2S5", "space_group": "C2/c", "property": "band gap under pressure", "method": {"name": "r²SCAN+rVV10, from cells of slightly less and more volume with the shape and atoms relaxed, at 0 K", "program": "dft", "known_error": "In our tests of r²SCAN on nine mostly stiff crystals without moments, the gap's dE/d ln V was on average 1.0 eV from the measured one and its dE/dP 7 meV per GPa, though a soft crystal's error per GPa can be many times that."}, "notes": ["The remaining notes are on the crystal's structure and ground state.", "The gap in r²SCAN+rVV10 is typically 20 to 30% too narrow, by our tests."], "caution": "Some of these results are doubtful; see the notes after them.", "values": {"gap_slope_with_pressure_meV_per_GPa": 66.1, "gap_slope_with_log_volume_eV": -0.98, "least_direct_gap_slope_with_log_volume_eV": -0.93, "hydrostatic_bulk_modulus_GPa": 14.8}, "structure": {"cell": {"a": 15.642, "b": 15.832, "c": 9.477, "beta": 107.64}, "sites": [["Cs", "8f", 0.1349, 0.0695, 0.1443], ["Cs", "8f", 0.1524, 0.3635, 0.376], ["Ge", "8f", 0.0648, 0.2044, 0.6227], ["Ge", "8f", 0.1069, 0.3693, 0.9009], ["S", "4e", 0, 0.5488, 0.25], ["S", "4e", 0, 0.8817, 0.25], ["S", "8f", 0.0438, 0.2832, 0.0298], ["S", "8f", 0.1149, 0.1307, 0.4778], ["S", "8f", 0.1721, 0.2858, 0.7687], ["S", "8f", 0.2065, 0.443, 0.0524]], "relaxed_in": "r²SCAN+rVV10", "starting_structure": "a measured one from the Crystallography Open Database"}, "ground_state": {"method": "r²SCAN+rVV10", "program": "dft", "energy_above_hull_meV_per_atom": 0, "band_gap_eV": 2.96, "magnetic_order": "none"}, "notes_on_the_results": {"notes": ["With 2% less and more volume (steps of 0.02 in ln V), and the shape and atoms relaxed, the pressure changes by +0.32 and −0.27 GPa, which is a bulk modulus of 14.8 GPa. Each 1% of volume changes a by 0.36%, b by 0.24% and c by 0.26%, and the angles too.", "The r²SCAN+rVV10 gap changes by +20 meV when squeezed and by −19 meV when stretched, so dE/d ln V is −0.98 eV and dE/dP is 66.1 meV per GPa.", "The least direct gap changes by +19 meV when squeezed and by −19 meV when stretched, so its dE/d ln V is −0.93 eV and its dE/dP is 63.0 meV per GPa.", "A slope of under 1 eV in the volume is within the method's error, so even its sign is unsure."]}, "run_times": {"this_property": ["r²SCAN+rVV10 relaxation in a fixed cell, 7 runs (36 atoms, 36 k-points): from 28 s (3 steps) to 1.8 min (5 steps) on 16 vCPUs, summing to 6.5 min.", "r²SCAN+rVV10 single point with band energies, 3 runs (36 atoms, 12 k-points): from 24 s to 29 s (both of those: bands at 37 k-points) on 16 vCPUs, summing to 78 s.", "Together these used 2.1 vCPU-hours."]}}